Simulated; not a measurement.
{"formula": "Ag2AsPS4", "space_group": "P1", "property": "piezoelectric response", "method": {"name": "r²SCAN+rVV10, from the Berry phases and stresses of strained cells, the Born charges and the vibrations at Γ, at 0 K, with the response to a field in r²SCAN", "program": "our DFT code", "known_error": "In our tests of r²SCAN on three crystals like wurtzite, d₃₃ was 2 to 20% from the measured one, and a soft crystal's coefficients, or those whose electrons' and atoms' parts largely cancel, can be much further off."}, "notes": ["The coefficients are the independent ones of one domain, in Voigt's notation, with x along a and y in the plane of a and b. e is for a held strain, and d for a free crystal. Both change sign in the inverted crystal.", "The remaining notes are on the crystal's structure and ground state.", "r²SCAN+rVV10 puts Cu's and Ag's filled d levels too high, so such a compound's gap is typically 0.6 to 1.1 eV too narrow, and can close."], "caution": "Some of these results are doubtful; see the notes after them.", "values": {"largest_longitudinal_e_C_per_m2": 0.33, "largest_longitudinal_d_pC_per_N": null, "largest_shear_d_pC_per_N": null, "size_of_hydrostatic_d_pC_per_N": 11.5, "largest_longitudinal_g_mV_m_per_N": null, "largest_thickness_coupling_k2_percent": 4.2, "largest_shear_thickness_coupling_k2_percent": 5.2, "largest_clamped_film_e31f_C_per_m2": 0.25, "largest_harvesting_figure_GPa": 0.91, "e_C_per_m2": {"e11": -0.29, "e12": -0.03, "e13": -0.08, "e14": 0.0, "e15": 0.02, "e16": 0.0, "e21": -0.12, "e22": -0.32, "e23": -0.17, "e24": 0.04, "e25": -0.03, "e26": 0.07, "e31": -0.03, "e32": -0.03, "e33": -0.07, "e34": -0.09, "e35": -0.09, "e36": 0.01}, "d_pC_per_N": null}, "structure": {"cell": {"a": 5.566, "b": 5.547, "c": 5.979, "alpha": 91.21, "beta": 91.52, "gamma": 98.86}, "sites": [["Ag", "1a", 0, 0, 0], ["Ag", "1a", -0.0193, 1.0063, 0.497], ["As", "1a", 0.3631, 0.6145, 0.8093], ["P", "1a", 0.5843, 0.3532, 0.311], ["S", "1a", 0.2529, 0.4004, 0.1273], ["S", "1a", 0.3931, 0.2526, 0.6141], ["S", "1a", 0.6231, 0.9923, 0.2357], ["S", "1a", 0.975, 0.6401, 0.7444]], "relaxed_in": "r²SCAN+rVV10", "starting_structure": "a calculated one from the Alexandria database"}, "ground_state": {"method": "r²SCAN+rVV10", "program": "our DFT code", "energy_above_hull_meV_per_atom": 108, "magnetic_order": "none"}, "repeats": [{"of": "piezoelectricity", "report": ["Where the record gives no value, any figure that this repeat has for it isn't a value either.", "VASP relaxed the crystal again, and strained it with its atoms held, for the stress, the forces and the Berry phase in r²SCAN+rVV10. Its vibrations at Γ and Born charges then give the atoms' shifts and what they add. The electronic permittivity, on which k² and g rest in part, is our DFT code's.", "Piezoelectric stress coefficients, with x along a and y in the plane of a and b: e₁₁ = −0.29, e₁₂ = −0.02, e₁₃ = −0.08, e₁₄ = 0.00, e₁₅ = 0.02, e₁₆ = 0.00, e₂₁ = −0.12, e₂₂ = −0.33, e₂₃ = −0.17, e₂₄ = 0.04, e₂₅ = −0.04, e₂₆ = 0.07, e₃₁ = −0.04, e₃₂ = −0.04, e₃₃ = −0.08, e₃₄ = −0.10, e₃₅ = −0.09 and e₃₆ = 0.02 C/m². In the same axes, an inverted copy of the crystal has the opposite signs.", "Elastic constants, with the atoms free and no field: C₁₁ = 42.0, C₁₂ = 26.7, C₁₃ = 20.2, C₂₂ = 35.3, C₂₃ = 18.9, C₃₃ = 59.2, C₄₄ = 18.2, C₅₅ = 21.4 and C₆₆ = 10.1 GPa, among others.", "The longitudinal e is largest in size along (x, y, z) = (−0.13, 0.98, −0.11), at −0.35 C/m². Of that, +0.43 comes from the electrons with the atoms held, and −0.78 from the atoms' shifts.", "A plate's most nearly longitudinal thickness vibration has a coupling k² of up to 4.5%, with the plate's normal along (x, y, z) = (0.17, 0.95, −0.25). Along it, the static permittivity with the cell held is 8.1, and the stiffness against stretching is 29 GPa. A shear thickness vibration's k² is up to 5.6%, with the normal along (x, y, z) = (−0.79, 0.60, 0.13). Its motion is along (x, y, z) = (0.60, 0.80, −0.05), with an e of 0.18 C/m² in size and a stiffness at zero field of 5.8 GPa. The static permittivity along that normal is 10.8.", "In a film that its substrate holds in the plane, the transverse coefficient e₃₁,f, which is the charge on its faces for a stretch in the plane, is up to 0.26 C/m² in size, with the film's normal along (x, y, z) = (0.41, 0.81, 0.42). With that normal, e₃₁,f is −0.26 C/m² for a stretch along (x, y, z) = (0.55, −0.59, 0.60), against −0.03 for one across that. Of the −0.26, +0.13 comes from the electrons with the atoms held, and −0.39 from the atoms' shifts. The harvesting figure e₃₁,f²/ε is up to 0.99 GPa, with the normal along (x, y, z) = (0.46, 0.80, 0.39), where the film's relative permittivity is 7.6.", "In size, the largest longitudinal d is 21.6 pC/N, along (x, y, z) = (−0.46, −0.61, 0.64). The largest voltage coefficient g of a plate with electrodes on its faces, which is d over the free crystal's permittivity, both along its normal, is 297 mV m/N, along (x, y, z) = (−0.50, −0.63, 0.59). The largest shear coefficient of any cut is 37.5 pC/N in size, with the field along (x, y, z) = (−0.30, −0.09, 0.95), and the shear in a plane that contains the field. The hydrostatic coefficient, which is the polarisation that an equal pressure on all sides gives, is 11.6 pC/N in size.", "In VASP, the tensor d and g rest on a strain or a vibration so soft that a small error in the forces would change them by more than a quarter.", "The repeat of the piezoelectricity took the electronic permittivity from our DFT code, so it doesn't test that."], "run_times": {"this_calculation": ["The learned potential PET-OMat, finite-difference Hessian to precondition DFT's relaxation (8 atoms): 17 s on 4 vCPUs (Intel Xeon).", "Our DFT code, r²SCAN+rVV10 finite-difference Γ-point phonons with their ground state (8 atoms, 90 k-points): 3.7 min on 16 vCPUs (Intel Xeon).", "Our DFT code, r²SCAN DFPT permittivity and Born charges with their ground state (8 atoms, 90 k-points, further k-points of its own for the field's response): 55 s on 16 vCPUs (Intel Xeon)."]}}], "notes_on_the_results": {"notes": ["Elastic constants, with the atoms free and no field: C₁₁ = 41.2, C₁₂ = 26.4, C₁₃ = 19.9, C₂₂ = 35.2, C₂₃ = 18.7, C₃₃ = 58.7, C₄₄ = 18.1, C₅₅ = 21.2 and C₆₆ = 10.1 GPa, among others.", "The longitudinal e is largest in size along (x, y, z) = (−0.13, 0.99, −0.11), at −0.33 C/m². Of that, +0.42 comes from the electrons with the atoms held, and −0.75 from the atoms' shifts.", "A plate's most nearly longitudinal thickness vibration has a coupling k² of up to 4.2%, with the plate's normal along (x, y, z) = (0.18, 0.95, −0.25). Along it, the static permittivity with the cell held is 8.0, and the stiffness against stretching is 29 GPa. A shear thickness vibration's k² is up to 5.2%, with the normal along (x, y, z) = (−0.79, 0.59, 0.17). Its motion is along (x, y, z) = (0.60, 0.80, −0.05), with an e of 0.17 C/m² in size and a stiffness at zero field of 5.7 GPa. The static permittivity along that normal is 10.7.", "In a film that its substrate holds in the plane, the transverse coefficient e₃₁,f, which is the charge on its faces for a stretch in the plane, is up to 0.25 C/m² in size, with the film's normal along (x, y, z) = (0.42, 0.80, 0.42). With that normal, e₃₁,f is −0.25 C/m² for a stretch along (x, y, z) = (−0.55, 0.59, −0.58), against −0.04 for one across that. Of the −0.25, +0.13 comes from the electrons with the atoms held, and −0.38 from the atoms' shifts. The harvesting figure e₃₁,f²/ε is up to 0.91 GPa, with the normal along (x, y, z) = (0.47, 0.79, 0.39), where the film's relative permittivity is 7.5.", "The strain coefficients d are too unsure to count one by one, since together they would change by more than a quarter with C₁₁, C₂₂, … C₆₆ each 1 GPa stiffer and the vibrations stiffer by their likely error. Most of that change comes from the elastic constants. So stiffened, the largest longitudinal d would be 14.0 pC/N, a plate's largest voltage coefficient g would be 199 mV m/N and the largest shear coefficient would be 25.6 pC/N. The hydrostatic coefficient, which is the polarisation that an equal pressure on all sides gives, is less sensitive, and is 11.5 pC/N in size.", "Those oversensitive figures came out as follows: the largest longitudinal d 21.5 pC/N, a plate's largest g 297.7 mV m/N and the largest shear coefficient 37.3 pC/N.", "The remaining notes are on the crystal's structure and ground state.", "The crystal's relaxation moved far from the starting structure."]}, "run_times": {"this_property": ["Our DFT code, r²SCAN+rVV10 finite-difference Γ-point phonons with their ground state (8 atoms, 90 k-points): 3.1 min on 16 vCPUs (Intel Xeon).", "Our DFT code, r²SCAN DFPT permittivity and Born charges with their ground state (8 atoms, 90 k-points, further k-points of its own for the field's response): 21 s on 16 vCPUs (AMD EPYC).", "Our DFT code, r²SCAN+rVV10 single point with Berry-phase polarisation, 13 runs (8 atoms, 5×5×5 k-mesh): 46 to 53 s each on 4 vCPUs (Intel Xeon), summing to 11 min.", "Together these used 98 vCPU-minutes."]}}